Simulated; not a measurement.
{"formula": "LaMg9Pd3", "space_group": "C2/m", "property": "orbital make-up of the electronic states", "method": {"name": "r²SCAN, with Löwdin's projections of the states", "program": "our DFT code", "known_error": "In our tests on 61 crystals, our DFT code and VASP agreed within 0.05 eV on a centre and 1 point on a share nine times in ten, but another choice of orbitals often changes a share by 10 to 60% of itself, and typically moves a centre by 0.1 eV, or by 0.3 for an early metal's d and 0.7 for a metal's p."}, "notes": ["Our DFT code projects the states on free atoms' orbitals, made orthogonal by Löwdin's method, and our own script averages over energy, so counts and shares are approximate.", "A shell's centre is the mean energy of the middle 80% of its filled states, over all its element's atoms, and its marks are the means around their 10% and 90% points. Its count includes its share of the bonds, so a formally empty shell has one too.", "Energies are from the Fermi level, and states are counted down to −12 eV, or −17 for La 5d. A shell may have gaps between its marks, so its centre is a mean and needn't be a level. Weight in a distant band can pull a mark far out, and the centre too.", "Densities of states are of both spins, and are converged to about 5%, except beside narrow peaks and in dips. Those at the Fermi level are averaged over about 0.1 eV, so beside a steep edge they take in its tail.", "The d shell of La is wide enough to take in part of the neighbours' states, so its weight in the filled states and at the Fermi level can be too high.", "The f shell of La is empty in the free atom, so its count is mixed in from other states, and its weight in the filled states and at the Fermi level depends much on the projection."], "caution": "Some of these results are doubtful; see the notes after them.", "structure": {"cell": {"a": 5.591, "b": 14.08, "c": 7.256, "beta": 111.15}, "sites": [["La", "2a", 0, 0, 0], ["Mg", "2c", 0, 0, 0.5], ["Mg", "8j", 0.0932, 0.3866, 0.214], ["Mg", "8j", 0.1627, 0.1785, 0.3287], ["Pd", "2d", 0, 0.5, 0.5], ["Pd", "4e", 0.25, 0.25, 0]], "relaxed_in": "r²SCAN", "starting_structure": "a calculated one from the Alexandria database"}, "values": {"filled_shells": {"La 5d": {"electrons_per_atom": 3.0, "centre_eV": -1.38, "lower_mark_eV": -4.0, "upper_mark_eV": -0.2}, "La 4f": {"electrons_per_atom": 0.1, "centre_eV": -1.37, "lower_mark_eV": -3.4, "upper_mark_eV": -0.1}, "Pd 4d": {"electrons_per_atom": 9.6, "centre_eV": -3.05, "lower_mark_eV": -4.0, "upper_mark_eV": -1.9}}, "states_at_the_fermi_level_per_eV_per_atom": 0.49, "mean_states_per_eV_per_atom_in_ranges_from_the_fermi_level": {"−1.5 to 0 eV": 0.46, "−0.3 to 0 eV": 0.53, "0 to 0.3 eV": 0.49, "0 to 1.5 eV": 0.43}, "shares_at_the_fermi_level_percent": {"La 5d": 29, "Pd 4d": 7, "La 4f": 1, "the rest": 63}, "states_at_the_fermi_level_per_eV_per_atom_of_its_element": {"La 5d": 1.84, "La 4f": 0.092, "Pd 4d": 0.14}}, "ground_state": {"method": "r²SCAN", "program": "our DFT code", "energy_above_hull_meV_per_atom": 44, "magnetic_order": "none"}, "notes_on_the_results": {"notes": ["Within 1.5 eV of the Fermi level the density of states, per eV and atom and averaged over about 0.1 eV, is highest (0.57) at +0.30 eV. Within 1.5 eV of the Fermi level it is lowest (0.34) at +1.00 eV.", "The rest of the states lies in shells that aren't named, such as most elements' outer s, or in no orbital, as between the atoms. At the Fermi level it is so large that the named shells are a poor description. Most metals' empty p shells aren't projected on, so their neighbours' counts and shares take in part of that weight."]}, "run_times": {"this_property": ["Our DFT code, r²SCAN single point with density of states (13 atoms, 294 k-points, 1,960-point k-mesh for the density of states): 2.1 min on 16 vCPUs (Intel Xeon)."]}}